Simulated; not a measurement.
{"formula": "CsLiPaTe3", "space_group": "P2_1/m", "property": "orbital make-up of the electronic states", "method": {"name": "r²SCAN+rVV10, with Löwdin's projections of the states", "program": "our DFT code", "known_error": "In our tests on 61 crystals, our DFT code and VASP agreed within 0.05 eV on a centre and 1 point on a share nine times in ten, but another choice of orbitals often changes a share by 10 to 60% of itself, and typically moves a centre by 0.1 eV, or by 0.3 for an early metal's d and 0.7 for a metal's p."}, "notes": ["Our DFT code projects the states on free atoms' orbitals, made orthogonal by Löwdin's method, and our own script averages over energy, so counts and shares are approximate.", "A shell's centre is the mean energy of the middle 80% of its filled states, over all its element's atoms, and its marks are the means around their 10% and 90% points. Its count includes its share of the bonds, so a formally empty shell has one too.", "Energies are from the valence-band top, and states are counted down to −12 eV, or −17 for Cs 5p, Pa 6d, Te 5s and Te 5p. A shell may have gaps between its marks, so its centre is a mean and needn't be a level. Weight in a distant band can pull a mark far out, and the centre too.", "In reality the 5f states of Pa are much changed by spin–orbit coupling and by correlation, which are left out, so their figures are only a rough guide.", "The shares of the highest filled and the lowest empty state are means over any states that are degenerate with them. Those within 0.3 eV can differ, since a flatter band nearby can outweigh that state.", "The rest of the states lies in shells that aren't named, such as most elements' outer s, or in no orbital, as between the atoms. Most metals' empty p shells aren't projected on, so their neighbours' counts and shares take in part of that weight.", "The empty d shell of Cs isn't projected on, so the other atoms' shares take in part of that weight.", "The d shell of Pa is wide enough to take in part of the neighbours' states, so its weight in the filled states can be too high.", "These states are calculated without spin–orbit coupling, which would split Cs 5p and Te 5p.", "The remaining notes are on the crystal's structure and ground state.", "Few compounds of Pa have been made, so a missing competing phase is likelier than usual.", "A partly filled 5f shell has several states in r²SCAN, and a calculation can end in one that is up to 0.1 eV per atom above the lowest, with another gap and another ranking of the magnetic orders.", "With moments on an open 5f shell, the gap in r²SCAN+rVV10 was typically one to two thirds of HSE06's in our tests, both without spin–orbit coupling, which may narrow them.", "With spin–orbit coupling a gap in r²SCAN+rVV10 is usually too narrow, so it needn't be nearer the real one than the gap without.", "r²SCAN+rVV10 can choose the wrong magnetic order, or give one to a crystal that really has none."], "caution": "The crystal's structure or ground state is in some doubt; see the notes after the results.", "values": {"filled_shells": {"Cs 5p": {"electrons_per_atom": 6.0, "centre_eV": -9.03, "lower_mark_eV": -9.2, "upper_mark_eV": -8.9}, "Pa 6d": {"electrons_per_atom": 2.5, "centre_eV": null, "lower_mark_eV": null, "upper_mark_eV": -1.9}, "Pa 5f": {"electrons_per_atom": 1.8, "centre_eV": -0.72, "lower_mark_eV": -2.3, "upper_mark_eV": 0.0}, "Te 5s": {"electrons_per_atom": 1.7, "centre_eV": -10.73, "lower_mark_eV": -11.2, "upper_mark_eV": -9.6}, "Te 5p": {"electrons_per_atom": 4.6, "centre_eV": -2.24, "lower_mark_eV": -3.4, "upper_mark_eV": -1.3}}, "shares_within_0.3_eV_of_the_valence_band_top_percent": {"Pa 5f": 99, "Te 5p": 1}, "shares_within_0.3_eV_of_the_conduction_band_bottom_percent": {"Pa 5f": 81, "Pa 6d": 10, "Te 5p": 5, "the rest": 3}, "shares_of_the_highest_filled_state_percent": {"Pa 5f": 99, "Te 5p": 1}, "shares_of_the_lowest_empty_state_percent": {"Pa 5f": 84, "Pa 6d": 11, "Te 5p": 2, "the rest": 3}}, "structure": {"cell": {"a": 10, "b": 4.583, "c": 10.658, "beta": 109.04}, "sites": [["Cs", "2e", 0.2165, 0.25, 0.2628], ["Li", "2e", 0.079, 0.25, 0.5987], ["Pa", "2e", 0.6837, 0.25, 0.1526], ["Te", "2e", 0.1197, 0.25, 0.8729], ["Te", "2e", 0.53, 0.25, 0.8437], ["Te", "2e", 0.7909, 0.25, 0.4503]], "relaxed_in": "r²SCAN+rVV10", "starting_structure": "a calculated one from the Alexandria database"}, "ground_state": {"method": "r²SCAN+rVV10", "program": "our DFT code", "energy_above_hull_meV_per_atom": 5, "magnetic_order": "antiferromagnetic"}, "notes_on_the_results": {"notes": ["Part of Pa 6d lies far down, among the s bands, which pull its lower mark down to −10.7 eV, and can pull its centre too, which comes out at −3.58 eV, so neither is given as a value.", "The highest energy at which Cs 5p holds most of the states is −8.89 eV, and the next band begins 4.95 eV above that.", "The remaining notes are on the crystal's structure and ground state.", "The ground state's moments on protactinium are the spins alone, without the orbital moments that spin–orbit coupling brings. The real moments on protactinium, and their order, may be quite different, or they may vanish.", "The ground state's band edges weren't searched for again with spin–orbit coupling, so its gap with that may be too wide."]}, "run_times": {"this_property": ["Our DFT code, r²SCAN+rVV10 single point with density of states (24 atoms, 36 k-points, 6×6×6 k-mesh for the density of states, spin-polarised): 13 min on 16 vCPUs (Intel Xeon)."]}}